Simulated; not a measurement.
{"formula": "RhTe5", "space_group": "Cmmm", "property": "plasma frequency and Fermi velocity", "method": {"name": "r²SCAN+rVV10", "program": "The DFT code and BoltzTraP2 26.3.1", "known_error": "In our tests on 28 metals, its plasma frequencies missed the measured ones by 13% in the median and were mostly too high, most of all in the magnets Fe and FeSn, at 1.7 and 2.6 times the measured."}, "notes": ["BoltzTraP2 interpolated the bands from 3962 irreducible k-points. The sums over the Fermi surface are at 300 K, without spin–orbit coupling. The plasma frequency is Drude's, unscreened. All electrons are taken to have one mean free path λ, which isn't calculated. Correlations that make electrons heavier are left out."], "caution": "Some of these results are doubtful; see the notes after them.", "values": {"plasma_frequency_eV": 5.39, "rms_fermi_velocity_1e5_m_per_s": 9.48, "resistivity_times_mean_free_path_1e-16_ohm_m2": 17.8, "lowest_plasma_frequency_eV": 1.75, "highest_plasma_frequency_eV": 9.0, "resistivity_times_mean_free_path_along_best_axis_1e-16_ohm_m2": 6.85, "resistivity_times_mean_free_path_along_worst_axis_1e-16_ohm_m2": 91.3}, "structure": {"cell": {"a": 4.037, "b": 14.659, "c": 5.876}, "sites": [["Rh", "2a", 0, 0, 0], ["Te", "2d", 0, 0, 0.5], ["Te", "4i", 0, 0.3813, 0], ["Te", "4j", 0, 0.3462, 0.5]], "relaxed_in": "r²SCAN+rVV10", "starting_structure": "a calculated one from the Alexandria database"}, "ground_state": {"method": "r²SCAN+rVV10", "program": "dft", "energy_above_hull_meV_per_atom": 135, "magnetic_order": "none"}, "notes_on_the_results": {"notes": ["The plasma frequency is 9.00 eV along c, 1.77 along b and 1.75 along a, with a root mean square of 5.39. On their own k-mesh, these sums have 0.36 states per eV and atom at the Fermi level.", "The resistivity times λ is 6.85 × 10⁻¹⁶ Ω m² along c, 84.9 along b and 91.3 along a, with a harmonic mean of 17.8.", "Its free electrons move almost only along one direction. Such a metal often opens a gap by a Peierls distortion, which needs a larger cell or less symmetry than the relaxation allows."]}, "run_times": {"this_property": ["r²SCAN+rVV10 single point with band energies (6 atoms, 240 k-points, bands at 99 k-points): 29 s on 4 vCPUs (Intel Xeon).", "r²SCAN+rVV10 single point with band energies, 9 runs (6 atoms, 240 k-points): from 6 s (bands at 320 k-points) to 73 s (bands at 1,981 k-points) on 16 vCPUs, summing to 3.6 min.", "BoltzTraP2, band interpolation and Boltzmann transport, 4 runs (6 atoms, 4 bands): from 5 s (99 irreducible k-points) to 12 s (1,380 irreducible k-points) on 4 vCPUs (AMD EPYC), summing to 30 s.", "BoltzTraP2, band interpolation and Boltzmann transport (6 atoms, 4 bands, 3,962 irreducible k-points): 54 s on 32 vCPUs (AMD EPYC).", "Together these used 91 vCPU-minutes."]}}